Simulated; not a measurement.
{"formula": "LiCaTmF6", "space_group": "P4_2nm", "property": "point defect", "of": {"defect": "Tm vacancy"}, "method": {"name": "r²SCAN supercell at one k-point, searched from several starting structures in PBEsol, corrected for its size, and set against HSE06's band edges", "program": "VASP 6.6.1, with our DFT code for the band edges and the permittivity, and pydefect 0.10.1 for the correction"}, "notes": ["Charges from +3 to −3 were calculated, in a supercell of 72 atoms whose images lie 10.0 Å apart. There, at one mean-value k-point, away from Γ, VASP relaxed 50 defect structures with PBEsol, and then, with r²SCAN, the best at each charge that the defect held. A relaxation stops, often at its first step in the second functional, once it is predicted to gain under 4 meV more in the first or 8 meV in the second, and that gain is counted. One that runs out of steps may have up to 50 meV left. The size correction (after Kumagai and Oba) uses a static permittivity of 7.3 to 8.4 by axis.", "Each charge's spin was chosen at a k-point that splits degenerate levels, and in PBEsol unless another came close there, so a higher one may be the true one.", "The remaining notes are on the crystal's structure and ground state.", "Tm is calculated as trivalent, with its 4f electrons held in the core, so their moment and levels are left out. Its PAW file is pslibrary's, regenerated with an added f projector that was set by agreement with VASP.", "Tm's empty 4f level may really lie below the conduction band, and narrow the gap.", "The gap in r²SCAN is usually too narrow, unless a real 4f level lies inside it."], "values": {"stable_charges": null, "transition_levels": null, "formation_energy_with_fermi_level_at_valence_band_top_eV": null, "formation_energy_with_fermi_level_in_mid_gap_eV": null}, "structure": {"cell": {"a": 4.992, "c": 10.065}, "sites": [["Li", "2a", 0, 0, 0], ["Ca", "2a", 0, 0, 0.3307], ["Tm", "2a", 0, 0, 0.6644], ["F", "4c", 0.1859, 0.1859, 0.8314], ["F", "4c", 0.1982, 0.1982, 0.1565], ["F", "4c", 0.2022, 0.2022, 0.5066]], "relaxed_in": "r²SCAN", "starting_structure": "a calculated one from the Alexandria database"}, "ground_state": {"method": "r²SCAN", "program": "our DFT code", "energy_above_hull_meV_per_atom": 112, "magnetic_order_without_4f_moments": "none"}, "notes_on_the_results": {"notes": ["The band edges are HSE06's, by our DFT code, 9.3 eV apart. Aligned by the mean electrostatic potential, HSE06's valence-band top lies 1.05 eV below r²SCAN's, and its conduction-band bottom 0.35 eV above r²SCAN's, whose gap is 7.84 eV with the supercell's settings. The 4f electrons of Tm are held in the core, so any band edge, level or trapping that they would bring is left out. Unless it is said below, a deep level stays put while those edges move, so its depth changes by that edge's shift.", "The defect's levels aren't settled, since at a charge of 0, −1 and −2 a run didn't finish or didn't settle, and at a charge of +3, +2 and +1 the whole cell rearranged. Started from the same rearrangement, the perfect supercell gains nothing that matters in PBEsol, so the rearrangement is the defect's own, and reaches too far for this cell.", "The study goes on without counting those runs of the defect, so none of the numbers below is settled. That leaves no calculated state at a charge of +3, +2, −1 and −2, though one there may be stable. It may lie far lower, so any formation energy below may be far too high, and any charge beyond those that were calculated is a guess. As the Fermi level rises through the gap, the defect's charge goes from 0 to −3. (0/−3) isn't settled: at a charge of −1, a state that holds its hole may be missing. The charge of 0 may not be stable at all, since the state at a charge of −2 may lie lower.", "At a charge of −3, its 6 nearest F (at first 2.13 Å away) move by up to 0.8 Å outwards. At a charge of 0, with three unpaired electrons and 98% of the atoms' spin on six F, its 6 nearest F (at first 2.13 Å away) move by up to 0.2 Å inwards.", "Formation energy, not settled: −0.78 eV with the Fermi level in mid-gap (4.46 eV at the valence-band top and −14.66 eV at the conduction-band bottom), under the conditions of growth that favour the defect most, with a chemical potential, counted from the element at 0 K, of −15.07 eV for Tm, in equilibrium with F₂ gas at 1000 K and 1 bar, solid LiTmF₄ (structure by analogy) and solid LiF from the Materials Project. Under the conditions that favour it least, it costs 15.07 eV more. Where the energy is below zero, the defect would form until it had moved the Fermi level. These energies put the crystal 112 meV per atom above its competing phases of other formulas, so it is taken as level with them, which narrows the chemical potentials' range or fixes them.", "At a charge of +3, +2, +1, 0 and −1 at least one starting structure didn't settle, or rearranged the whole cell, and is left out. At a charge of −1 or above, the vacancy's holes can bond the anions around it in many ways. So further starting structures brought those anions together, or moved one towards the empty site. The most promising new structures, if any, were also relaxed in r²SCAN, and count where it finds them clearly lower. A still lower one isn't ruled out. Not every starting structure settled in the search for a distortion that traps a hole at a charge of −3, so a lower state at a charge of −2 may have been missed.", "These further numbers aren't settled. States at a charge of +3, +2 and +1 aren't counted, since the whole cell rearranged. If they are counted, then by r²SCAN's own states, at +3, +2, +1, 0 and −3, (+3/+2) lies 0.67 eV above the valence-band top, (+2/+1) lies 1.19 eV above the valence-band top, (+1/0) lies 1.49 eV above the valence-band top and (0/−3) lies 2.88 eV above the valence-band top. At a charge of −2 the search for a trapped hole found one that is bound by 5.80 eV, but without the hole that structure relaxes in PBEsol to 1.67 eV below the counted one at −3. The distortion that traps the hole costs 1.10 eV, so that its light would peak at 2.35 eV. With a calculated band mass of 3.6 free-electron masses, a hydrogen-like model would bind the hole at a charge of −2 by roughly 6.9 eV, though it doesn't hold for so tight an orbit."], "on_the_method": {"known_error": "This sort of defect wasn't checked systematically, but donors' levels deeper than 0.1 eV were 0.4 eV from measured ones on average, and anion vacancies' 0.6 eV; formation energies were 0.5 eV off for Schottky and Frenkel pairs, nearly all in halides, and a like calculation of neutral oxygen vacancies was 0.8 eV off."}}, "run_times": {"this_property": ["Our DFT code, r²SCAN single point (18 atoms, 75 k-points): 27 s on 4 vCPUs (Intel Xeon).", "Our DFT code, HSE06 single point (18 atoms, 18 k-points): 24 s on 16 vCPUs (Intel Xeon).", "Our DFT code, r²SCAN single point with band energies (18 atoms, 64 k-points, bands at 4 k-points): 14 s on 4 vCPUs (Intel Xeon).", "Our DFT code, r²SCAN DFPT Γ-point phonons, permittivity and Born charges with their ground state (18 atoms, 75 k-points): 9.6 min on 16 vCPUs (Intel Xeon).", "pydefect, finite-size charge corrections, 45 runs: 2 to 15 s each on 4 vCPUs, summing to 2.1 min.", "Its runs, timed or not, include those on the perfect crystal, and any on an element, but not those behind its hull of competing phases."]}}